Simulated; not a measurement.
{"formula": "Zr4Pd7Ga6", "space_group": "Im-3m", "property": "plasma frequency and Fermi velocity", "method": {"name": "r²SCAN", "program": "The DFT code and BoltzTraP2 26.3.1", "known_error": "In our tests on 28 metals, its plasma frequencies missed the measured ones by 13% in the median and were mostly too high, most of all in the magnets Fe and FeSn, at 1.7 and 2.6 times the measured."}, "notes": ["BoltzTraP2 interpolated the bands from 195 irreducible k-points. The sums over the Fermi surface are at 300 K, without spin–orbit coupling. The plasma frequency is Drude's, unscreened. All electrons are taken to have one mean free path λ, which isn't calculated. Correlations that make electrons heavier are left out."], "structure": {"cell": {"a": 8.266}, "sites": [["Zr", "8c", 0.25, 0.25, 0.25], ["Pd", "2a", 0, 0, 0], ["Pd", "12d", 0.25, 0, 0.5], ["Ga", "12e", 0.3128, 0, 0]], "relaxed_in": "r²SCAN", "starting_structure": "a calculated one from the Alexandria database"}, "values": {"plasma_frequency_eV": 2.5, "rms_fermi_velocity_1e5_m_per_s": 2.85, "resistivity_times_mean_free_path_1e-16_ohm_m2": 23.4}, "ground_state": {"method": "r²SCAN", "program": "dft", "energy_above_hull_meV_per_atom": 40, "magnetic_order": "none"}, "notes_on_the_results": {"notes": ["On their own k-mesh, these sums have 0.49 states per eV and atom at the Fermi level."]}, "run_times": {"this_property": ["r²SCAN single point with band energies (17 atoms, 6×6×6 k-mesh, bands at 20 k-points): 17 s on 4 vCPUs (AMD EPYC).", "r²SCAN single point with band energies, 6 runs (17 atoms, 6×6×6 k-mesh): from 7 s (bands at 35 k-points) to 48 s (bands at 320 k-points) on 16 vCPUs, summing to 2.2 min.", "BoltzTraP2, band interpolation and Boltzmann transport, 4 runs (17 atoms, 9 bands): from 4 s (20 irreducible k-points) to 5 s (195 irreducible k-points) on 4 vCPUs (AMD EPYC), summing to 18 s.", "Together these used 38 vCPU-minutes."]}}